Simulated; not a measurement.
{"formula": "Ag2SiTe3", "space_group": "Cmc2_1", "property": "Pockels effect", "method": {"name": "r²SCAN perturbation theory for χ⁽²⁾, the Raman tensors and the Born charges, and r²SCAN+rVV10 finite displacements for the vibrations at Γ, in a clamped cell at 0 K and at low optical frequency", "program": "The DFT code, with our own scripts for combining those by Veithen, Gonze and Ghosez's formula", "known_error": "In our tests on three crystals whose gaps in r²SCAN are under 1.5 eV, CdSe's r was 0.9 times the measured one, GaAs's 1.4 times, and CuCl's had the wrong sign."}, "notes": ["r is in Voigt's notation, with x, y and z along a, b and c. Symmetry gives the entries that aren't listed, and all change sign in the inverted crystal.", "Each largest value is over all polarisations of the light and directions of the field. The field's sense, which isn't given, is the one that makes r positive, and its parts' signs follow that.", "A field E changes the refractive index n by −n³rE/2.", "The values leave out spin–orbit coupling.", "The remaining notes are on the crystal's structure and ground state.", "r²SCAN+rVV10 puts Cu's and Ag's filled d levels too high, so such a compound's gap is typically 0.6 to 1.1 eV too narrow, and can close."], "structure": {"cell": {"a": 13.09, "b": 7.636, "c": 7.179}, "sites": [["Ag", "8b", 0.159, 0.1581, 0], ["Si", "4a", 0, 0.3399, 0.472], ["Te", "4a", 0, 0.3473, 0.8393], ["Te", "8b", 0.1593, 0.186, 0.3817]], "relaxed_in": "r²SCAN+rVV10", "starting_structure": "a calculated one from the Alexandria database"}, "values": {"largest_r_pm_per_V": 8.59, "largest_n3r_pm_per_V": 323, "largest_n3r_over_the_permittivity_along_the_field_pm_per_V": 24.2, "of_the_largest_r": {"light_polarised": "along c", "field": "along c", "electrons_part_pm_per_V": 7.87, "ions_part_pm_per_V": 0.72, "clamped_permittivity_along_the_field": 13.4, "vibrations_that_give_most": [{"frequency_cm-1": 135, "part_pm_per_V": 1.35, "kinetic_energy": "73% on Te and 26% on Ag"}, {"frequency_cm-1": 272, "part_pm_per_V": -0.72, "kinetic_energy": "84% on Si and 16% on Te"}, {"frequency_cm-1": 26, "part_pm_per_V": 0.37, "kinetic_energy": "51% on Ag and 47% on Te"}]}, "r_pm_per_V": {"r33": -8.59, "r51": 5.11, "r13": 5.03, "r23": 4.66, "r42": 4.27}, "electrons_parts_pm_per_V": {"r33": -7.87, "r51": 4.18, "r13": 4.81, "r23": 4.09, "r42": 3.48}, "ions_parts_pm_per_V": {"r33": -0.72, "r51": 0.93, "r13": 0.22, "r23": 0.56, "r42": 0.79}, "refractive_indices_for_light_polarised": {"along a": 3.122, "along b": 3.09, "along c": 3.35}}, "ground_state": {"method": "r²SCAN+rVV10", "program": "dft", "energy_above_hull_meV_per_atom": 22, "magnetic_order": "none"}, "notes_on_the_results": {"notes": ["The electrons' response keeps r²SCAN's own gap, which is about 0.9 eV on its k-mesh, though a mesh can miss the band edges. The cell is clamped, as above its acoustic resonances, so the part that a piezoelectric strain adds is left out.", "The product n³r is largest for about the same light and field as r.", "The ratio of n³r to the clamped permittivity along the field is largest for about the same light and field as r.", "The remaining notes are on the crystal's structure and ground state.", "Another structure of this formula, one built by analogy with a form of Ag₂SiS₃, in space group P2_1/c, lies 7 meV per atom below the crystal."]}, "run_times": {"this_property": ["r²SCAN DFPT Raman tensors and χ⁽²⁾ with their ground state (12 atoms, 36 k-points, 288-point k-mesh for the density and further k-points of its own for the field's response): 17 min on 16 vCPUs (AMD EPYC).", "r²SCAN+rVV10 finite-difference Γ-point phonons with their ground state (12 atoms, 72 k-points): 3.5 min on 16 vCPUs (AMD EPYC).", "r²SCAN DFPT permittivity and Born charges with their ground state (12 atoms, 72 k-points, further k-points of its own for the field's response): 2.0 min on 16 vCPUs (AMD EPYC).", "Together these used 5.9 vCPU-hours."]}}